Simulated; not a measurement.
{"formula": "Na2Cd3Si3O10", "space_group": "C2/c", "property": "refractive index and optical absorption", "method": {"name": "r²SCAN by independent particles, moved to HSE06's gap, without excitons, local fields, phonons or spin–orbit coupling", "program": "dft", "known_error": "In our tests on 54 crystals with direct gaps over 1.2 eV, it missed the refractive index measured below the gap by 3% on average, while Abbe numbers were about a quarter too high, and absorption near the edge was often only half the measured."}, "notes": ["The remaining notes are on the crystal's structure and ground state.", "The gap in r²SCAN is typically 20 to 30% too narrow, by our tests."], "values": {"refractive_index_at_long_wavelengths": 1.69, "electronic_permittivity": 2.87, "refractive_index_at_589_nm": 1.71, "refractive_index_at_589_nm_by_polarisation": {"at 40° from c": 1.7, "along b": 1.71, "at 44° from a": 1.73}, "birefringence_at_long_wavelengths": 0.027, "birefringence_at_589_nm": 0.03, "abbe_number": 48, "onset_of_direct_absorption_at_1_per_μm_eV": 4.95, "onset_above_band_gap_eV": 0.7, "onset_of_direct_absorption_at_10_per_μm_eV": 5.9, "direct_absorption_at_589_nm_per_μm": 0, "efficiency_of_an_ideal_solar_cell_0.5_μm_thick_by_direct_absorption_percent": 0.0}, "structure": {"cell": {"a": 16.522, "b": 5.11, "c": 10.98, "beta": 93.81}, "sites": [["Na", "8f", 0.0465, 0.2385, 0.9676], ["Cd", "4c", 0.25, 0.25, 0], ["Cd", "8f", 0.1577, 0.2148, 0.7063], ["Si", "4e", 0, 0.185, 0.25], ["Si", "8f", 0.1506, 0.3091, 0.3991], ["O", "8f", 0.0461, 0.0165, 0.1518], ["O", "8f", 0.0625, 0.3923, 0.3263], ["O", "8f", 0.1475, 0.4415, 0.5332], ["O", "8f", 0.1569, 0.0061, 0.8966], ["O", "8f", 0.2206, 0.4656, 0.3293]], "relaxed_in": "r²SCAN", "starting_structure": "a measured one from the Crystallography Open Database"}, "ground_state": {"method": "r²SCAN", "program": "dft", "energy_above_hull_meV_per_atom": 0, "magnetic_order": "none"}, "notes_on_the_results": {"notes": ["Every transition is moved up by 1.09 eV, which makes the least direct gap 4.26 eV, as in HSE06. That is also its band gap.", "The transition across r²SCAN's least direct gap, at Γ, is forbidden or nearly so: its Kane energy 2|p|²/m is under 0.01 eV. The first transition at that point whose mean Kane energy is 1 eV or more lies 1.24 eV higher.", "Direct absorption that is under 1 per μm, but can still matter in a thick piece, begins at the least direct gap of 4.26 eV.", "Some polarisation reaches 1 per μm at 4.89 eV, and at 5.22 eV all of them do, a spread of 0.33 eV. The first polarisation lies at 38° from a and the last at 40° from c, 88° apart.", "The onsets share the error of HSE06's gap. In our tests on crystals other than halides to which it gave 4 to 6 eV, HSE06 missed 14 measured band gaps by 0.4 eV on average, nearly always too narrow, and 28 edges of absorption by as much, either way."]}, "run_times": {"this_property": ["HSE06 single point with band energies (36 atoms, 12 k-points, bands at 3 k-points): 26 s on 16 vCPUs (AMD EPYC).", "r²SCAN single point with independent-particle optics (36 atoms, 48 k-points, 252 bands, k·p interpolation between the k-points): 53 s on 16 vCPUs (AMD EPYC).", "r²SCAN single point with independent-particle optics (36 atoms, 48 k-points, 1 k-point for the optics, 55 empty bands): 19 s on 16 vCPUs (AMD EPYC).", "Together these used 26 vCPU-minutes."]}}